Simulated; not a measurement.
{"formula": "LaFe12O19", "space_group": "P6_3/mmc", "property": "relaxed structure and formation energy", "method": {"name": "r²SCAN+U (U = 2.5 eV on Fe)", "program": "dft", "known_error": "On oxides and halides with a U in our tests, it missed measured formation enthalpies by 0.03 eV per atom and volumes by 1% on average. Its competing phases and elements may have used any of our builds. Put on one zero, their energies agreed within 0.13 meV per atom in nine of ten, but about one magnetic run in fifty ended in another state."}, "notes": ["A learned potential took the relaxation's first steps, and DFT finished it. No distortion of lower symmetry was looked for, except any that an order of spins or orbitals brings, so the crystal may be unstable against one.", "The hull is built from a list of measured and predicted phases of these elements, in the same method. Most of those were relaxed by a learned potential and then loosely by DFT, which in a few left the potential's cell as it was.", "The energies of the metals with a U, and of O₂, F₂ and Cl₂, each have a shift that is fitted to measured formation enthalpies.", "A label such as Fe1 counts that element's sites, in the structure's order.", "The formation energy is relative to double hcp La, Fe's fitted energy and O₂'s fitted energy.", "Our list of phases has no other structure of this formula, so none was compared.", "In our tests on oxides, the gap in r²SCAN with a U missed measured ones by 0.5 eV on average, and was about as often too wide as too narrow.", "r²SCAN+U can choose the wrong magnetic order, or give one to a crystal that really has none."], "caution": "Some of these results are doubtful; see the notes after them.", "values": {"formation_energy_eV_per_atom": -1.846, "energy_above_hull_meV_per_atom": 24, "band_gap_eV": 0.53, "gap_is_direct": false, "least_direct_gap_eV": 0.74, "density_g_per_cm3": 5.35, "volume_Å3_per_atom": 10.79, "magnetic_order": "ferrimagnetic", "kind_of_order_is_decided_in_this_method": true, "net_moment_μB_per_formula_unit": 19.0, "dimensions_of_bonding": 3, "is_polar": false, "nearest_neighbours_Å": {"Fe–O": 1.86, "La–O": 2.68}, "neighbours": {"La": "12 O (6 at 2.68 and 6 at 2.96 Å) [LaO₁₂ anticuboctahedron]", "Fe1": "6 O at 2.09 Å [FeO₆ octahedron, angles 86 to 94°]", "Fe2": "5 O (3 at 1.86 and 2 at 2.19 Å) [FeO₅ trigonal bipyramid]", "Fe3": "4 O (3 at 1.88 and 1 at 1.92 Å) [FeO₄ tetrahedron]", "Fe4 and Fe5": "6 O at 1.97 to 2.08 Å [FeO₆ octahedron, angles 81 to 106°]", "O1, O2 and O4": "4 Fe at 1.88 to 2.19 Å", "O3": "3 Fe (1 at 1.86 and 2 at 2.07 Å) and 2 La at 2.96 Å", "O5": "3 Fe at 1.97 Å and 1 La at 2.68 Å"}, "shortest_distances_of_other_pairs_Å": {"Fe–Fe": 2.75, "La–Fe": 3.41}, "lowest_mixture_of_other_formulas": [{"formula": "Fe2O3", "space_group": "R-3c", "share_of_atoms": 0.625, "formation_energy_eV_per_atom": -1.703, "structure_is_from": "the Materials Project"}, {"formula": "Fe3O4", "space_group": "Imma", "share_of_atoms": 0.219, "formation_energy_eV_per_atom": -1.65, "structure_is_from": "the Materials Project"}, {"formula": "LaFeO3", "space_group": "Pnma", "share_of_atoms": 0.156, "formation_energy_eV_per_atom": -2.848, "structure_is_from": "the Materials Project"}], "energy_above_that_mixture_meV_per_atom": 24}, "structure": {"cell": {"a": 5.913, "c": 22.806}, "sites": [["La", "2c", "1/3", "2/3", 0.25], ["Fe", "2a", 0, 0, 0], ["Fe", "2b", 0, 0, 0.25], ["Fe", "4f", "1/3", "2/3", 0.5279], ["Fe", "4f", "1/3", "2/3", 0.6897], ["Fe", "12k", 0.1676, 0.3352, 0.1087], ["O", "4e", 0, 0, 0.1539], ["O", "4f", "1/3", "2/3", 0.0563], ["O", "6h", 0.8182, 0.6364, 0.25], ["O", "12k", 0.1611, 0.3222, 0.5561], ["O", "12k", 0.4899, 0.9798, 0.1558]], "relaxed_in": "r²SCAN+U (U = 2.5 eV on Fe)", "before_relaxation": {"source": "a calculated one from the Materials Project", "space_group": "P6_3/mmc", "cell": {"a": 6.008, "c": 23.084}, "sites": [["La", "2c", "1/3", "2/3", 0.25], ["Fe", "2a", 0, 0, 0], ["Fe", "2b", 0, 0, 0.25], ["Fe", "4f", "1/3", "2/3", 0.5281], ["Fe", "4f", "1/3", "2/3", 0.6899], ["Fe", "12k", 0.1675, 0.335, 0.1094], ["O", "4e", 0, 0, 0.1542], ["O", "4f", "1/3", "2/3", 0.057], ["O", "6h", 0.8174, 0.6348, 0.25], ["O", "12k", 0.1602, 0.3204, 0.557], ["O", "12k", 0.4878, 0.9756, 0.1566]]}}, "notes_on_the_results": {"notes": ["Through its 12 O, La shares faces with 6 Fe, edges with 9 Fe, and corners with 6 La. Through its 4 to 6 O, each Fe shares faces with 0 to 3 La and 0 to 1 Fe, edges with 0 to 3 La and 0 to 6 Fe, and corners with 6 to 12 Fe (Fe–O–Fe 121 to 138°).", "The relaxed crystal is itself among the listed phases, one from the Materials Project, and the Materials Project or the COD lists a sample in its space group.", "Occupations of the d shells' natural orbitals, out of 1 for each spin, with U = 2.5 eV on Fe: Fe1, majority 1.00 × 2, 0.99, 0.98 × 2 and minority 0.95, 0.13 × 2, 0.04 × 2; Fe2, majority 1.00 × 2, 0.99 × 3 and minority 0.23 × 2, 0.20, 0.12 × 2; Fe3, majority 0.99 × 5 and minority 0.22 × 2, 0.20, 0.13 × 2; Fe4, majority 0.99 × 3, 0.98 × 2 and minority 0.26 × 2, 0.10 × 3. Other sites are left out.", "The electrons with a U may settle in several states, and this is the lowest that a search found in this cell.", "The band gap is indirect, from K to Γ. Both edges of the gap belong to the minority spin. The least direct gap within one spin lies at Γ."]}, "run_times": {"relaxation_and_ground_state": ["The learned potential PET-OMat, first guess at the structure, which DFT may not use (64 atoms): 12 s on 4 vCPUs (AMD EPYC).", "r²SCAN+U single point, 78 runs: from 14 s (64 atoms, 16 k-points, spin-polarised, light settings) to 7.0 min (64 atoms, 50 k-points, spin-polarised, light settings) on 16 vCPUs, summing to 2.7 h.", "r²SCAN+U search for the lowest filling of the orbitals (64 atoms, 9 k-points, spin-polarised, light settings): 17 min on 16 vCPUs (AMD EPYC).", "r²SCAN+U search for the lowest filling of the orbitals (64 atoms, 9 k-points, spin-polarised, light settings): 93 s on 4 vCPUs (AMD EPYC).", "r²SCAN+U relaxation, 2 runs (64 atoms, spin-polarised): 98 s (50 k-points, 6 steps) and 2.9 min (98 k-points, 9 steps) on 16 vCPUs (AMD EPYC).", "r²SCAN+U single point, 14 runs (64 atoms, 50 k-points, spin-polarised, light settings): 98 s to 6.6 min each on 16 vCPUs (AMD EPYC), summing to 55 min.", "r²SCAN+U single point (64 atoms, 50 k-points, spin-polarised, light settings): 12 min on 32 vCPUs (Intel Xeon).", "r²SCAN+U single point with band energies, 2 runs (64 atoms, 98 k-points, spin-polarised): 52 s (bands at 6 k-points) and 1.9 min (bands at 46 k-points) on 16 vCPUs (AMD EPYC).", "Together these used 70 vCPU-hours."]}}